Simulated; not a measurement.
{"formula": "Ca2LaPt", "space_group": "Pnma", "property": "plasma frequency and Fermi velocity", "method": {"name": "r²SCAN", "program": "The DFT code and BoltzTraP2 26.3.1", "known_error": "In our tests on 28 metals, its plasma frequencies missed the measured ones by 13% in the median and were mostly too high, most of all in the magnets Fe and FeSn, at 1.7 and 2.6 times the measured."}, "notes": ["BoltzTraP2 interpolated the bands from 1260 irreducible k-points. The sums over the Fermi surface are at 300 K, without spin–orbit coupling. The plasma frequency is Drude's, unscreened. All electrons are taken to have one mean free path λ, which isn't calculated. Correlations that make electrons heavier are left out.", "These are the figures of the magnetic order that is given, and can change much with that order."], "caution": "The crystal's structure or ground state is in some doubt; see the notes after the results.", "structure": {"cell": {"a": 7.649, "b": 9.935, "c": 6.641}, "sites": [["Ca", "8d", 0.1711, 0.0684, 0.167], ["La", "4c", 0.047, 0.25, 0.6443], ["Pt", "4c", 0.3786, 0.25, 0.4596]], "relaxed_in": "r²SCAN", "starting_structure": "a calculated one from the Alexandria database"}, "values": {"plasma_frequency_eV": 1.79, "rms_fermi_velocity_1e5_m_per_s": 2.09, "resistivity_times_mean_free_path_1e-16_ohm_m2": 34.7, "lowest_plasma_frequency_eV": 1.6, "highest_plasma_frequency_eV": 1.98, "resistivity_times_mean_free_path_along_best_axis_1e-16_ohm_m2": 27.7, "resistivity_times_mean_free_path_along_worst_axis_1e-16_ohm_m2": 47.3, "spin_polarisation_of_current_percent": 2}, "ground_state": {"method": "r²SCAN", "program": "dft", "energy_above_hull_meV_per_atom": 44, "magnetic_order": "ferromagnetic", "kind_of_order_is_decided_in_this_method": false}, "notes_on_the_results": {"notes": ["The plasma frequency is 1.98 eV along a, 1.78 along b and 1.60 along c, with a root mean square of 1.79.", "The resistivity times λ is 27.7 × 10⁻¹⁶ Ω m² along a, 34.2 along b and 47.3 along c, with a harmonic mean of 34.7.", "The mean plasma frequency is 1.28 eV for the majority spin and 1.25 eV for the minority spin, which add in squares. In these sums the two spins have 0.50 and 0.39 states per eV and atom, with root-mean-square velocities of 1.99 and 2.21 × 10⁵ m/s. With one relaxation time, the current's spin polarisation is 2%, in favour of the majority spin.", "The remaining notes are on the crystal's structure and ground state.", "The magnetic order is undecided, since a rougher run with opposed spins, which are slight within the atomic spheres, ended near or below parallel spins and wasn't followed up. DFT often gives a metal weak moments that the real one lacks, so this one's may not be real."]}, "run_times": {"this_property": ["r²SCAN single point with band energies, 12 runs (16 atoms, 180 k-points, spin-polarised): from 45 s (bands at 36 k-points) to 7.0 min (bands at 320 k-points) on 16 vCPUs, summing to 28 min.", "BoltzTraP2, band interpolation and Boltzmann transport, 5 runs (16 atoms): from 2 s (22 bands, 36 irreducible k-points) to 12 s (24 bands, 1,260 irreducible k-points) on 4 vCPUs (AMD EPYC), summing to 23 s.", "Together these used 7.6 vCPU-hours."]}}